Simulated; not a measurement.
{"formula": "CdGeP2", "space_group": "I-42d", "property": "an insulator's onset of absorption, refractive index and limiting solar efficiency", "method": {"name": "an absorption spectrum, starting from the crystal as relaxed in r²SCAN", "program": "dft", "settings": {"gap": "G0W0", "wavelength": 589, "thickness": 500}, "run_in": "r²SCAN", "by_quantity": ["optical gap: r²SCAN with independent particles and G₀W₀'s gap, where absorption reaches 1 per μm", "band gap: G₀W₀ from r²SCAN", "birefringence: r²SCAN with independent particles and G₀W₀'s gap, at long wavelengths; in size", "electronic permittivity: r²SCAN with independent particles and G₀W₀'s gap; a mean over directions", "refractive index: r²SCAN with independent particles and G₀W₀'s gap, at long wavelengths; a mean over directions"], "in_general": "Direct transitions are summed as independent particles, usually on r²SCAN's bands, and all are moved by one shift, to the chosen method's least direct gap. Excitons, local fields, phonons and spin–orbit coupling are left out. Abbe numbers are typically a quarter too high, and absorption near the edge is often only half the measured. The DFT code gives the shifted dielectric function and the gap's transitions, from few k-points, since it interpolates by k·p theory. Our own scripts work out the absorption, indices, Kane energy and a film's limiting efficiency under NREL's ASTM G173 spectrum.", "caveats": ["A shift to G₀W₀'s gap, with no excitons to draw the absorption back down, tends to make the index and its dispersion too low, most where the gap is wide."]}, "notes": ["A shift to G₀W₀'s gap, with no excitons to draw the absorption back down, tends to make the index and its dispersion too low, most where the gap is wide. Our tests of the index and the Abbe number were with HSE06's gap."], "values": {"photon_energy_at_which_absorption_reaches_1_per_μm_in_eV": 1.85, "height_of_the_onset_of_absorption_above_the_band_gap_in_eV": 0.21, "Kane_energy_of_the_transition_across_the_least_direct_gap_in_eV": 4.37, "spread_of_the_onset_of_absorption_between_polarisations_in_eV": 0.23, "absorption_coefficient_at_589_nm_in_per_μm": 3.1, "limiting_solar_efficiency_of_a_film_500_nm_thick_in_%": 24.3, "refractive_index_at_589_nm": 3.79, "refractive_index_at_589_nm_if_that_lies_below_the_direct_gap": null, "long-wave_refractive_index_by_independent_particles": 3.18, "electronic_permittivity_by_independent_particles": 10.12, "birefringence_at_589_nm": 0.026, "birefringence_at_589_nm_if_that_lies_below_the_direct_gap": null, "long-wave_birefringence_by_independent_particles": 0.008, "Abbe_number": null, "band_gap_by_G₀W₀_to_which_the_spectrum_is_moved_in_eV": 1.65}, "structure": {"cell": {"a": 5.76, "c": 10.828}, "sites": [["Cd", "4a", 0, 0, 0], ["Ge", "4b", 0, 0, 0.5], ["P", "8d", 0.2834, 0.25, 0.125]], "relaxed_in": "r²SCAN", "starting_structure": "a measured one from the Crystallography Open Database"}, "notes_on_the_results": {"notes": ["Optical spectrum by independent particles, in the DFT code with r²SCAN, without excitons, local fields, phonons or spin–orbit coupling. Every transition is moved up by 0.40 eV, which makes the least direct gap the same as in G₀W₀ from r²SCAN, 1.65 eV. That is also its band gap.", "The transition across r²SCAN's least direct gap, at Γ, is allowed: its Kane energy 2|p|²/m is 4.37 eV, as a mean over polarisations (0.00 across c and 13 along c).", "Averaged over polarisations, absorption reaches 1 per μm (10⁴ cm⁻¹) at 1.85 eV, which is 0.21 eV above the band gap of 1.65 eV, and 10 per μm at 2.53 eV. At 589 nm (2.10 eV) it is 3.1 per μm.", "Some polarisation reaches 1 per μm at 1.68 eV, and at 1.91 eV all of them do, a spread of 0.23 eV. By axis, it is first reached at 1.91 eV across c and 1.68 eV along c.", "Up to 9 eV, the mean ε₂ has peaks of 12 at 2.9 eV and 16 at 4.3 eV.", "With the ions held, the mean permittivity is 10.12 in the static limit, for a long-wave index of 3.18 and a birefringence of 0.008. At 589 nm the mean refractive index is 3.79 (3.79 across c and 3.81 along c), with a birefringence of 0.026. That photon's energy lies above the direct gap, so the index there is the real part of a complex one, and can change fast with the wavelength. The mean index rises by 0.9033 from 656 to 486 nm, for an Abbe number of 3.1, which doesn't count, since the crystal absorbs at or near those wavelengths.", "Sunlight (AM1.5G) offers 24.2 mA/cm² above the band gap of 1.65 eV, of which a film 500 nm thick on a mirror, with no reflection at its front, absorbs 19.6. With only the radiative loss of a perfect absorber with that gap, the film's efficiency would be 24.3%."]}, "run_times": {"this_calculation": ["G₀W₀@r²SCAN quasiparticle energies with their ground state, 5 runs (8 atoms): from 14 s (4 k-points, 452 bands, 100 eV screening cutoff) to 12 min (4 k-points, 1,754 bands, 260 eV screening cutoff) on 4 vCPUs (AMD EPYC), summing to 16 min.", "G₀W₀@r²SCAN quasiparticle energies with their ground state (8 atoms, 4×4×4 k-mesh, 452 bands, 100 eV screening cutoff): 3.9 min on 16 vCPUs (Intel Xeon).", "r²SCAN single point with band energies (8 atoms, 75 k-points, bands at 8 k-points): 7 s on 4 vCPUs (Intel Xeon).", "r²SCAN single point with independent-particle optics, 2 runs (8 atoms, 5×5×5 k-mesh): 10 s (1 k-point for the optics, 13 empty bands) and 2.0 min (35 empty bands) on 4 vCPUs (AMD EPYC).", "Together these used 2.2 vCPU-hours."]}}